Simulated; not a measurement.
{"formula": "HfTiCu2Sn4", "space_group": "P4mm", "property": "surface energy and work function", "of": {"face": "(1 0 0)", "terminations": ["TiCuSn2, with HfCuSn2 at 2.06 Å beneath it as cut", "HfCuSn2, with TiCuSn2 at 2.06 Å beneath it as cut"]}, "method": {"name": "r²SCAN on a slab", "program": "dft", "known_error": "In our r²SCAN tests, work functions were 0.2 eV too low on average and up to 0.7 (37 faces of 16 crystals), and five elements' mean surface energies within 21% of measurement; compounds' are untested."}, "notes": ["The surface stress is rough: in our test on one face of a metal, it went from 0.8 to 1.9 N/m with the mesh and the thickness.", "The cut breaks 10.7 Sn–Sn (2.91 to 3.64 Å), 8.1 Hf–Sn (2.99 to 3.10 Å), 8.1 Ti–Sn (2.98 to 3.02 Å), 5.4 Cu–Cu (2.91 Å), 5.4 Cu–Sn (2.61 Å), 2.7 Hf–Cu (3.08 Å) and 2.7 Ti–Cu (3.03 Å) bonds per nm², for the two new faces together.", "The slab's two sides differ, so its energy and stress are their means, and any pair of numbers is in the order of the terminations.", "The slab is bare and stoichiometric. A learned potential (PET-OMat) chose its cut and starting positions, from which r²SCAN relaxed it, with its middle held. A reconstruction may have been missed, and no other thickness was tried.", "The values leave out spin–orbit coupling.", "The remaining notes are on the crystal's structure and ground state.", "r²SCAN puts grey tin, the reference for Sn, about 0.1 eV per atom too far below white tin, the metal (against the real difference in Mehl et al., arXiv:2010.07168). So a metal's formation energy can be about 0.1 eV too high for each Sn atom, as our fit to measured intermetallics also finds, with a wide scatter. That changes its energy above the hull only where elemental Sn is a competing phase."], "structure": {"cell": {"a": 4.121, "c": 9.041}, "sites": [["Hf", "1a", 0, 0, 0], ["Ti", "1b", 0.5, 0.5, 0.5007], ["Cu", "2c", 0.5, 0, 0.7468], ["Sn", "1a", 0, 0, 0.5701], ["Sn", "1b", 0.5, 0.5, 0.9245], ["Sn", "2c", 0.5, 0, 0.2569]], "relaxed_in": "r²SCAN", "starting_structure": "a calculated one from the Open Quantum Materials Database", "slab": {"atoms": 24, "thickness_A": 12.4, "surface_cell": {"a": 4.12, "b": 9.04, "gamma": 90.0}}}, "values": {"mean_surface_energy_J_per_m2": 1.21, "work_function_eV": [4.47, 4.32], "mean_tensile_surface_stress_averaged_over_directions_N_per_m": 2.2, "outer_atoms_move_out_from_slab_middle_A": [{"Ti": -0.32, "Cu": -0.27, "Sn": 0.25}, {"Hf": -0.17, "Cu": -0.21, "Sn": {"least": 0.17, "greatest": 0.28}}]}, "ground_state": {"method": "r²SCAN", "program": "dft", "energy_above_hull_meV_per_atom": 51, "magnetic_order": "none"}, "run_times": {"this_property": ["The learned potential PET-OMat, first guess at the structure, which DFT may not use (8 atoms): 13 s on 4 vCPUs (AMD EPYC).", "The learned potential PET-OMat, screening and relaxations of candidate slabs, 3 runs (at most 112 atoms): from 23 s (1 face) to 3.3 min (12 faces) on 16 vCPUs, summing to 4.3 min.", "r²SCAN relaxation in a fixed cell, 4 runs (cell with vacuum): from 37 s (16 atoms, 81 k-points, 4 steps) to 53 min (48 atoms, 20 k-points, 13 steps) on 16 vCPUs, summing to 73 min.", "r²SCAN single point, 5 runs: from 24 s (16 atoms, 196 k-points, cell with vacuum) to 5.1 min (48 atoms, 42 k-points, cell with vacuum) on 16 vCPUs, summing to 11 min.", "r²SCAN single point, 3 runs (8 atoms): from 61 s (1,568 k-points) to 2.7 min (1,512 k-points) on 4 vCPUs (AMD EPYC), summing to 5.2 min.", "Together these used 24 vCPU-hours.", "These runs were for 4 cuts of its faces together."]}}